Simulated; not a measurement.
{"formula": "Ag2Zn3Ga3", "space_group": "C2/m", "property": "relaxed structure and formation energy", "method": {"name": "r²SCAN", "program": "dft", "known_error": "On alloys and other crystals with few anions or none in our tests, it missed measured formation enthalpies by 0.05 eV per atom and volumes by 1.5% on average. Its competing phases and elements may have used any of our builds. Put on one zero, their energies agreed within 0.13 meV per atom in nine of ten, but about one magnetic run in fifty ended in another state."}, "notes": ["A learned potential took the relaxation's first steps, and DFT finished it. No distortion of lower symmetry was looked for, except any that an order of spins or orbitals brings, so the crystal may be unstable against one.", "The hull is built from a list of measured and predicted phases of these elements, in the same method. Most of those were relaxed by a learned potential and then loosely by DFT, which in a few left the potential's cell as it was.", "In our tests the cohesive energies of 22 transition metals missed by 0.4 eV per atom on average, and a compound carries its elements' errors in proportion.", "The states at the Fermi level are averaged over about 0.1 eV.", "A label such as Zn1 counts that element's sites, in the structure's order.", "The formation energy is relative to fcc Ag, hcp Zn and α-Ga.", "Our list of phases has no other structure of this formula, so none was compared."], "structure": {"cell": {"a": 11.684, "b": 4.741, "c": 5.309, "beta": 116.03}, "sites": [["Ag", "4i", 0.2482, 0, 0.1958], ["Zn", "2a", 0, 0, 0], ["Zn", "4i", 0.1217, 0, 0.5868], ["Ga", "2d", 0, 0.5, 0.5], ["Ga", "4i", 0.3752, 0, 0.8385]], "relaxed_in": "r²SCAN", "before_relaxation": {"source": "a calculated one from the Alexandria database", "space_group": "C2/m", "cell": {"a": 11.891, "b": 4.738, "c": 5.436, "beta": 115.56}, "sites": [["Ag", "4i", 0.2488, 0, 0.1926], ["Zn", "2a", 0, 0, 0], ["Zn", "4i", 0.1222, 0, 0.5958], ["Ga", "2d", 0, 0.5, 0.5], ["Ga", "4i", 0.3759, 0, 0.8352]]}}, "values": {"formation_energy_eV_per_atom": 0.061, "energy_above_hull_meV_per_atom": 92, "cohesive_energy_eV_per_atom": 2.27, "band_gap_eV": 0.0, "states_at_fermi_level_per_eV_per_atom": 0.24, "unenhanced_sommerfeld_coefficient_mJ_per_K2_per_mol_of_atoms": 0.56, "density_g_per_cm3": 7.8, "volume_Å3_per_atom": 16.52, "magnetic_order": "none", "dimensions_of_bonding": 3, "is_polar": false, "nearest_neighbours_Å": {"Zn–Zn": 2.58, "Ag–Zn": 2.62, "Ag–Ga": 2.66, "Ga–Ga": 2.66}, "neighbours": {"Ag": "5 Zn at 2.62 to 3.03 Å, 5 Ga at 2.66 to 3.07 Å and 2 Ag at 3.17 Å [distorted anticuboctahedron]", "Zn1": "2 Ag at 2.62 Å, 4 Ga at 2.72 Å and 4 Zn (2 at 2.80 and 2 at 3.09 Å)", "Zn2": "3 Zn (1 at 2.58, 1 at 2.80 and 1 at 3.09 Å), 5 Ga (1 at 2.66, 2 at 2.70 and 2 at 3.29 Å) and 4 Ag (2 at 2.78, 1 at 2.91 and 1 at 3.03 Å) [distorted anticuboctahedron]", "Ga1": "2 Ag at 2.66 Å, 4 Zn at 2.70 Å and 4 Ga (2 at 2.77 and 2 at 3.16 Å)", "Ga2": "3 Ga (1 at 2.66, 1 at 2.77 and 1 at 3.16 Å), 5 Zn (1 at 2.66, 2 at 2.72 and 2 at 3.29 Å) and 4 Ag (2 at 2.74, 1 at 2.88 and 1 at 3.07 Å) [distorted anticuboctahedron]"}, "lowest_mixture_of_other_formulas": [{"formula": "Ga", "share_of_atoms": 0.375}, {"formula": "Ag6Zn7", "space_group": "R-3m", "share_of_atoms": 0.325, "formation_energy_eV_per_atom": -0.052, "structure_is_from": "Alexandria"}, {"formula": "AgZn2", "space_group": "Fd-3m", "share_of_atoms": 0.3, "formation_energy_eV_per_atom": -0.048, "structure_is_by_analogy": true}], "energy_above_that_mixture_meV_per_atom": 92}, "notes_on_the_results": {"notes": ["No lower state came from starting with parallel spins."]}, "run_times": {"relaxation_and_ground_state": ["The learned potential PET-MAD, first guess at the structure, which DFT may not use (8 atoms): 14 s on 4 vCPUs (Intel Xeon).", "r²SCAN single point, 4 runs (8 atoms): from 9 s (75 k-points, spin-polarised) to 28 s (256 k-points, spin-polarised, light settings) on 4 vCPUs (Intel Xeon), summing to 73 s.", "r²SCAN single point (8 atoms, 768 k-points): 10 s on 16 vCPUs (Intel Xeon).", "r²SCAN relaxation, 2 runs (8 atoms): 13 s (288 k-points, 8 steps) and 23 s (768 k-points, 7 steps) on 16 vCPUs (AMD EPYC).", "r²SCAN single point with band energies (8 atoms, 360 k-points, bands at 468 k-points): 17 s on 16 vCPUs (AMD EPYC).", "Together these used 23 vCPU-minutes."]}}